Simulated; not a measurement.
{"material": "amorphous Si₇₄B₂₆ oxynitride with 47% N", "family": "silicate glasses and oxynitrides", "design": {"base": "Si", "second": "B", "second_percent": 26, "third": null, "third_percent": 0, "fourth": null, "fourth_percent": 0, "nitrogen": 47}, "nominal_atomic_percent": {"B": 10.34, "N": 28.31, "O": 31.92, "Si": 29.43}, "method": "One cell of this glass, which learned potentials quenched from the melt and DFT then relaxed. One cell's values scatter about the glass's. Springs kept the hot anions from pairing. So fast a quench leaves more disorder than a real glass has, and the composition may really crystallise or unmix. VASP then calculated the cells in r²SCAN+rVV10 at one k-point, without spin. A cell counts as relaxed if no force is over 0.15 eV/Å. A learned potential proposes how the ions follow a strain or a field, and directions in which it slides are pinned. That can leave one cell's modulus a fifth too high. The moduli are Voigt's averages, an upper bound. Neighbours are counted within 1.32 times the cation's usual distance to its three nearest anions, and their means are over the cations. The mean bond length averages each kind of bond's median. The formation energy is from the elements' crystals and molecules, whose runs had their own cutoff and k-meshes, with no correction. The electrons' responses are plain r²SCAN's. The spectrum is of independent electrons on a finer mesh, with the empty bands raised by HSE06's shift. Tauc's line is fitted where α is 30,000 to 200,000 per cm, and no gap is given where it ends well below the cells' lowest transitions. The index is at 633 nm, from ε∞ in a finite field, with that spectrum's dispersion.", "check_against_measurements": {"summary": "Against measurements on dense films and bulk glasses of oxides and oxynitrides, this method's mean error, and its root-mean-square error in a change, were: density 1% low and 5% (45 cases); Young's modulus 18% low and 21% (29 cases); index 1% high and 3% (34 cases); dielectric constant κ 3% low and 37% (76 cases); Tauc gap 13% low and 23% (31 cases, and 1 with no value). Over amorphous materials of all sorts, they were 1% high and 2% for 50 bond lengths, and 1% high and 13% for 53 coordination numbers. No formation energy or thermal conductivity was compared.", "properties": {"density": {"bar": "met", "least_change_taken_as_resolved": "12%"}, "Young's modulus": {"bar": "missed, with an error in a change of 21% (23% among films), against a bar of 11% and 64% for predicting no change", "least_change_taken_as_resolved": "26%"}, "refractive index": {"bar": "missed, with an error in a change of 4.1% among films, against a bar of 3.5% and 19% for predicting no change", "least_change_taken_as_resolved": "7%"}, "dielectric constant κ": {"bar": "missed, with an error in a change of 37% (45% among films), against a bar of 15% and 90% for predicting no change", "least_change_taken_as_resolved": "57%"}, "Tauc gap": {"bar": "missed, with an error in a change of 23%, against a bar of 9% and 39% for predicting no change", "least_change_taken_as_resolved": "26%"}, "mean bond length": {"bar": "missed, with an error in a change of 2.7% among films, against a bar of 2% and 22% for predicting no change", "least_change_taken_as_resolved": "4%"}, "mean coordination number": {"bar": "missed, with an error in a change of 13% (15% among films), against a bar of 10% and 69% for predicting no change", "least_change_taken_as_resolved": "17%"}}}, "caution": "Some of these results are doubtful; see the notes after them.", "atoms_in_the_cell": {"B": 10, "N": 28, "O": 31, "Si": 29}, "density_g_per_cm3": 2.371, "youngs_modulus_gpa": 120.6, "mean_coordination": 3.692, "mean_bond_length_angstrom": 1.631, "formation_energy_ev_per_atom": -1.898, "static_dielectric_constant": 4.876, "refractive_index": 1.675, "tauc_gap_ev": 5.745, "bulk_modulus_gpa": 85.146, "shear_modulus_gpa": 47.708, "electronic_dielectric_constant": 2.754, "hse06_gap_between_levels_at_gamma_ev": 5.254, "failures": [], "structure_from_the_learned_potential": {"cubic_cell_side_angstrom": 10.836, "positions_angstrom": {"B": [[6.426, 10.519, 7.471], [6.861, 4.255, 0.657], [9.152, 4.935, 4.821], [1.565, 1.324, 6.807], [0.354, 0.118, 8.628], [8.94, 3.436, 3.002], [3.104, 9.461, 1.098], [10.302, 5.757, 6.074], [5.11, 6.943, 0.392], [0.563, 0.953, 4.323]], "N": [[6.795, 9.51, 6.46], [7.864, 4.679, 0.016], [4.586, 6.729, 10.088], [5.791, 2.844, 3.848], [7.924, 1.425, 10.75], [0.364, 7.41, 9.84], [3.018, 1.753, 6.641], [2.778, 8.013, 8.349], [9.06, 3.227, 8.732], [10.206, 5.906, 4.593], [7.276, 10.715, 8.564], [8.232, 4.216, 3.997], [8.78, 2.034, 2.788], [10.297, 10.827, 4.389], [9.116, 8.471, 8.087], [0.952, 1.624, 5.511], [9.862, 0.252, 9.135], [10.641, 4.771, 10.648], [10.254, 2.111, 0.327], [3.872, 4.932, 2.79], [9.269, 4.752, 6.27], [7.39, 0.292, 4.251], [1.194, 9.809, 8.666], [1.536, 3.599, 1.716], [0.337, 6.366, 7.099], [4.963, 0.221, 4.835], [1.775, 6.096, 3.246], [3.84, 2.24, 1.911]], "O": [[2.749, 3.05, 4.096], [3.188, 10.808, 0.955], [7.456, 2.86, 6.203], [1.199, 1.224, 3.088], [6.029, 4.997, 5.459], [2.04, 5.963, 0.607], [0.912, 1.192, 7.962], [2.862, 6.039, 5.679], [1.545, 4.045, 6.372], [2.829, 5.449, 8.235], [9.077, 10.655, 1.955], [5.732, 0.548, 2.242], [5.622, 7.184, 1.582], [7.01, 4.766, 7.84], [5.06, 6.592, 7.446], [3.229, 9.961, 6.509], [10.595, 6.734, 1.736], [4.294, 7.234, 4.021], [9.142, 5.963, 8.85], [6.165, 8.805, 3.688], [7.858, 9.606, 10.551], [5.835, 3.837, 1.309], [0.887, 9.124, 6.139], [5.371, 0.502, 10.628], [5.284, 0.438, 7.443], [0.28, 8.31, 3.747], [9.87, 4.084, 2.261], [2.305, 8.737, 0.275], [7.46, 6.953, 6.43], [9.15, 8.651, 5.414], [3.846, 8.905, 2.1]], "Si": [[0.448, 6.278, 0.305], [2.27, 2.386, 2.648], [6.86, 3.695, 4.896], [9.141, 4.661, 9.809], [6.331, 9.928, 4.872], [8.89, 0.442, 3.492], [2.197, 2.811, 5.562], [8.668, 9.804, 9.093], [0.214, 6.748, 3.324], [1.895, 5.539, 6.912], [2.334, 5.112, 1.962], [4.821, 3.53, 2.567], [4.543, 0.85, 1.178], [10.597, 9.235, 4.962], [2.064, 9.199, 7.292], [1.684, 8.5, 9.634], [6.345, 5.853, 6.835], [3.879, 6.69, 8.57], [10.215, 7.093, 8.442], [9.285, 1.816, 9.709], [10.808, 3.565, 1.009], [8.12, 8.403, 6.641], [4.999, 8.065, 2.853], [9.004, 1.303, 1.245], [3.229, 6.033, 4.093], [6.916, 0.159, 10.233], [5.957, 1.137, 3.756], [4.122, 0.469, 6.315], [8.257, 3.815, 7.306]]}}, "structure_relaxed_by_dft": {"cubic_cell_side_angstrom": 10.824, "positions_angstrom": {"B": [[6.421, 10.535, 7.458], [6.851, 4.222, 0.631], [9.146, 4.933, 4.807], [1.499, 1.317, 6.766], [0.336, 0.103, 8.627], [8.934, 3.437, 3.007], [3.105, 9.426, 1.122], [10.302, 5.746, 6.066], [5.168, 6.93, 0.389], [0.533, 0.984, 4.305]], "N": [[6.777, 9.5, 6.468], [7.837, 4.727, 0.02], [4.614, 6.696, 10.088], [5.785, 2.832, 3.847], [7.904, 1.422, 10.75], [0.341, 7.417, 9.836], [2.971, 1.708, 6.592], [2.785, 8.01, 8.382], [9.034, 3.225, 8.734], [10.211, 5.893, 4.581], [7.27, 10.729, 8.551], [8.217, 4.215, 3.992], [8.762, 2.033, 2.792], [10.283, 10.816, 4.38], [9.091, 8.462, 8.083], [0.885, 1.681, 5.481], [9.842, 0.233, 9.156], [10.611, 4.774, 10.639], [10.234, 2.114, 0.333], [3.892, 4.93, 2.767], [9.26, 4.752, 6.26], [7.375, 0.283, 4.252], [1.202, 9.803, 8.677], [1.558, 3.608, 1.683], [0.345, 6.366, 7.088], [4.947, 0.204, 4.818], [1.795, 6.098, 3.229], [3.833, 2.228, 1.921]], "O": [[2.733, 3.079, 4.083], [3.176, 10.778, 0.996], [7.447, 2.85, 6.197], [1.181, 1.247, 3.068], [6.004, 4.986, 5.457], [2.032, 5.966, 0.584], [0.842, 1.169, 7.913], [2.88, 6.034, 5.667], [1.567, 4.049, 6.376], [2.84, 5.447, 8.232], [9.06, 10.64, 1.953], [5.733, 0.551, 2.224], [5.69, 7.167, 1.581], [7.0, 4.763, 7.832], [5.06, 6.604, 7.442], [3.269, 9.908, 6.529], [10.588, 6.74, 1.739], [4.326, 7.215, 4.019], [9.128, 5.958, 8.829], [6.199, 8.78, 3.687], [7.788, 9.581, 10.539], [5.838, 3.763, 1.281], [0.895, 9.165, 6.151], [5.336, 0.486, 10.607], [5.287, 0.481, 7.415], [0.312, 8.298, 3.773], [9.894, 4.066, 2.283], [2.287, 8.712, 0.309], [7.451, 6.944, 6.404], [9.145, 8.647, 5.415], [3.882, 8.86, 2.092]], "Si": [[0.433, 6.282, 0.303], [2.262, 2.398, 2.634], [6.847, 3.686, 4.895], [9.115, 4.665, 9.801], [6.322, 9.905, 4.875], [8.87, 0.438, 3.493], [2.178, 2.813, 5.545], [8.637, 9.787, 9.096], [0.23, 6.744, 3.323], [1.907, 5.547, 6.906], [2.35, 5.12, 1.936], [4.827, 3.515, 2.554], [4.525, 0.843, 1.178], [10.594, 9.237, 4.967], [2.077, 9.187, 7.307], [1.676, 8.492, 9.652], [6.334, 5.851, 6.825], [3.887, 6.687, 8.579], [10.202, 7.089, 8.431], [9.269, 1.81, 9.705], [10.807, 3.567, 1.005], [8.104, 8.396, 6.634], [5.042, 8.034, 2.846], [8.99, 1.304, 1.25], [3.245, 6.027, 4.078], [6.886, 0.169, 10.218], [5.946, 1.125, 3.748], [4.106, 0.458, 6.302], [8.252, 3.814, 7.295]]}}, "notes_on_the_results": {"known_limit": "Over the 6 cells of amorphous Si₇₄B₂₆ oxynitride with 47% N, 6 of the 62 B atoms have only two neighbours. The learned potential's fast quench often leaves such atoms, so boron's coordination here, and the properties that depend on it, needn't be a real glass's."}, "run_times": ["melt and quench on the learned potential PET-MAD-S 1.6 (with VASP's single points, to correct its pressure), 6 runs (98 to 103 atoms): 2,942 to 7,975 s each on 4 vCPUs (AMD EPYC, Intel Xeon).", "r²SCAN+rVV10 relaxation in VASP, 6 runs (98 to 103 atoms): 230 to 514 s each on 16 vCPUs (AMD EPYC).", "r²SCAN response to a field in VASP, 4 runs (98 to 103 atoms): 885 to 1,419 s each on 16 vCPUs (AMD EPYC).", "r²SCAN+rVV10 force constants in VASP, 4 runs (98 to 103 atoms): 356 to 601 s each on 16 vCPUs (AMD EPYC).", "r²SCAN+rVV10 elastic constants in VASP, 6 runs (98 to 103 atoms): 553 to 1,017 s each on 16 vCPUs (AMD EPYC, Intel Xeon).", "HSE06 levels in VASP, 4 runs (98 to 103 atoms): 78 to 145 s each on 16 vCPUs (AMD EPYC, Intel Xeon).", "r²SCAN optical spectrum in VASP, 4 runs (98 to 103 atoms): 316 to 578 s each on 16 vCPUs (AMD EPYC)."]}